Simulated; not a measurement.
{"formula": "NiWO4", "space_group": "P2/c", "property": "the electronic and static permittivities, Born charges and optical vibrations at Γ", "method": {"name": "the dielectric response, starting from the crystal as relaxed in HSEsol", "program": "our DFT code", "run_in": "HSEsol", "as_run": ["Our DFT code calculated the response to a field and the vibrations at Γ by perturbation theory in HSEsol, for the relaxed crystal, in its magnetic order. The force constants come from a coarser k-mesh than usual, on which soft polar vibrations come out too soft."], "by_quantity": ["birefringence: HSEsol, of the electrons alone, at long wavelengths; in size", "refractive index: HSEsol, of the electrons alone, at long wavelengths"], "in_general": "Perturbation theory gives the electronic permittivity and, except in most magnets, the Born charges. Where it can't take the ground state's functional, another stands in. Harmonic vibrations give the ions' part. Against measurements, r²SCAN's electronic permittivity was typically 5% off (HSE06's 2%), at worst 31% high or 66% low, and the top frequency 3%. Across 120 crystals, r²SCAN's static permittivity was typically 4% off below 20, and 21% above. Our DFT code gives the electrons' response and force constants. A repeat uses VASP. Our own scripts take slopes where runs give only forces or Berry phases, impose symmetry and sum rules, find the modes, and apply Gonze and Lee's formulas."}, "caution": "Some of these results are doubtful; see the notes after them.", "structure": {"cell": {"a": 4.56, "b": 5.615, "c": 4.861, "beta": 89.86}, "sites": [["Ni", "2e", 0, 0.1576, 0.25], ["W", "2f", 0.5, 0.6801, 0.25], ["O", "4g", 0.2413, 0.1224, 0.5964], ["O", "4g", 0.2804, 0.392, 0.0692]], "relaxed_in": "HSEsol", "starting_structure": "a measured one from the Crystallography Open Database"}, "values": {"electronic_permittivity": 5.03, "static_permittivity": 14.3, "refractive_index": 2.243, "birefringence": 0.119, "lowest_optical_vibration_at_Γ_in_cm⁻¹": 102, "highest_vibration_at_Γ_without_the_longitudinal_shift_in_cm⁻¹": 925, "highest_vibration_at_Γ_with_the_longitudinal_shift_in_cm⁻¹": 932}, "notes_on_the_results": {"notes": ["Our DFT code calculated the response to a field and the vibrations at Γ by perturbation theory in HSEsol, for the relaxed crystal, in its magnetic order. The force constants come from a coarser k-mesh than usual, on which soft polar vibrations come out too soft.", "Electronic permittivity ε∞, with the ions held: 4.82 along b, and from 4.91 to 5.36 in the plane of a and c, with a mean of 5.03. Well below the gap and above the vibrations, the mean gives a refractive index of 2.243, and the birefringence is 0.119.", "Born charges in e, as means over directions: Ni +2.56 (principal values +2.27, +2.41 and +2.99), W +6.66 (principal values +5.66, +6.36 and +7.95), O1 −2.21 (principal values −4.28, −1.42 and −0.93), O2 −2.40 (principal values −3.84, −2.36 and −0.99).", "Static permittivity, with the ions free and the cell held: 11.8 along b, and from 11.9 to 19.3 in the plane of a and c, with a mean of 14.3. Of the 9.28 that the ions add to the mean, 1.81 comes from the vibration at 270 cm⁻¹ (kinetic energy 64% O, 21% Ni and 15% W), 1.27 from that at 320 cm⁻¹ (67% O and 31% Ni) and 1.15 from that at 569 cm⁻¹ (89% O and 11% W). The lowest vibration that adds 0.1 or more is at 189 cm⁻¹ (48% Ni, 29% O and 23% W), and adds 0.30. The polar vibrations' mean frequency, weighted by what each adds and taken over inverse squares, is 316 cm⁻¹.", "Optical vibrations at Γ, without the longitudinal shift, run from 102 to 925 cm⁻¹, and number 33. The lowest one's kinetic energy is 88% W, and the highest one's 97% O. With the field that a long polar wave brings, the highest frequency in any direction is 932 cm⁻¹."]}, "run_times": {"this_calculation": ["Our DFT code, HSEsol DFPT Γ-point phonons with their ground state (24 atoms, 18 k-points, spin-polarised): 90 min on 32 vCPUs (Intel Xeon).", "Our DFT code, HSEsol single point (24 atoms, 18 k-points, spin-polarised): 2.8 min on 16 vCPUs (Intel Xeon).", "Our DFT code, HSEsol DFPT permittivity and Born charges with their ground state (24 atoms, 18 k-points, spin-polarised): 22 min on 32 vCPUs (Intel Xeon).", "Together these used 61 vCPU-hours."]}}